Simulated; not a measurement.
{"formula": "Sn3Te2S", "space_group": "Immm", "property": "surface energy and work function", "of": {"face": "(0 0 1)", "termination": "Te, with Sn at 0.32 Å beneath it as cut"}, "method": {"name": "r²SCAN+rVV10 on a slab", "program": "dft", "known_error": "In our r²SCAN tests, work functions were 0.2 eV too low on average and up to 0.7 (37 faces of 16 crystals), and five elements' mean surface energies within 21% of measurement; compounds' are untested."}, "notes": ["The surface stress is rough: in our test on one face of a metal, it went from 0.8 to 1.9 N/m with the mesh and the thickness.", "The cut breaks 14.9 Sn–Te (3.16 Å) bonds per nm², for the two new faces together.", "The slab is bare and stoichiometric. A learned potential (PET-OMat) chose its cut and starting positions, from which r²SCAN+rVV10 relaxed it, with its middle held. A reconstruction may have been missed, and no other thickness was tried.", "The values leave out spin–orbit coupling.", "The remaining notes are on the crystal's structure and ground state.", "The ground state's two gaps alone don't show whether spin–orbit coupling has inverted the bands."], "caution": "Some of these results are doubtful; see the notes after them.", "structure": {"cell": {"a": 4.342, "b": 6.194, "c": 13.003}, "sites": [["Sn", "2a", 0, 0, 0], ["Sn", "4i", 0, 0, 0.3506], ["Te", "4j", 0.5, 0, 0.1737], ["S", "2d", 0.5, 0, 0.5]], "relaxed_in": "r²SCAN+rVV10", "starting_structure": "a calculated one from the Alexandria database", "slab": {"atoms": 12, "thickness_A": 13.0, "surface_cell": {"a": 4.34, "b": 6.19, "gamma": 90.0}}}, "values": {"surface_energy_J_per_m2": 0.44, "work_function_eV": 4.24, "tensile_surface_stress_averaged_over_directions_N_per_m": 0.5, "outer_atoms_move_out_from_slab_middle_A": {"Te": 0.05}}, "ground_state": {"method": "r²SCAN+rVV10", "program": "dft", "energy_above_hull_meV_per_atom": 71, "magnetic_order": "none"}, "notes_on_the_results": {"notes": ["Relaxed in a learned potential, the crystal itself gains a little by distorting, which may have lowered this surface energy by up to 0.02 J/m².", "Another cut of this face gives 0.38 J/m².", "The remaining notes are on the crystal's structure and ground state.", "The ground state's bands, in r²SCAN+rVV10, touch or overlap only slightly, and that functional can close a real gap."]}, "run_times": {"this_property": ["The learned potential PET-OMat, first guess at the structure, which DFT may not use (6 atoms): 6 s on 4 vCPUs (AMD EPYC).", "The learned potential PET-OMat, screening and relaxations of candidate slabs, 4 runs (at most 128 atoms): from 30 s (1 face) to 2.8 min (14 faces) on 16 vCPUs, summing to 5.2 min.", "r²SCAN+rVV10 relaxation in a fixed cell, 7 runs (cell with vacuum): from 34 s (12 atoms, 54 k-points, 6 steps) to 6.0 min (48 atoms, 20 k-points, 6 steps) on 16 vCPUs (Intel Xeon), summing to 15 min.", "r²SCAN+rVV10 single point, 13 runs: from 13 s (12 atoms, 117 k-points, cell with vacuum) to 3.7 min (48 atoms, 40 k-points, cell with vacuum) on 16 vCPUs, summing to 16 min.", "r²SCAN+rVV10 single point with band energies, 6 runs (cell with vacuum): from 17 s (12 atoms, 117 k-points, bands at 26 k-points) to 1.8 min (36 atoms, 52 k-points, bands at 21 k-points) on 16 vCPUs (Intel Xeon), summing to 7.7 min.", "Together these used 12 vCPU-hours.", "These runs were for 7 cuts of its faces together."]}}